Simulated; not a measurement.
{"series": "Core levels of the products of the adsorption of chlorinating gases on bare Mo(110)", "what_changes": "the gas", "about": "These values are gathered from the members' own records, and the series may have further members that aren't given here. A pair of members is compared in the methods that have both. The methods disagree on it if two put it in opposite orders, each by more than any stated margin, and it's otherwise too close to tell if one is within that margin. Signs are counted likewise. A percentage is null where the mean size is within the margin. Agreement between methods doesn't show that they're right.", "quantities": [{"quantity": "Cl 2p3/2 binding energy from the Fermi level, in eV", "methods_and_checks": ["Plane-wave PAW DFT in VASP 6.6.1, as the difference of total energies with and without a core hole, corrected on a surface for the hole's periodic images. Each functional takes the same structure, which r²SCAN+rVV10 in our DFT code relaxed, mostly from a learned potential's proposal. Each element's binding energies are tied to one measured line, so the functionals' agreement on their size shows little, and it's their changes between members that test them. The runs have a frozen core, and on our test molecules r²SCAN's 2p shifts of Al, Si, P and S were on average 6 to 7% larger than all-electron PySCF's, by up to 0.6 eV, and some metals' were off by as large a share or more. A small shift whose initial- and final-state parts nearly cancel can be off by a larger one. A member with unlike atoms of an element gives the sort that its note names. Unless the quantity names an element, that atom can be of another element from one member to the next, as the one that binds comes first. Outside metals each face has its own zero, its vacuum level, so a change of binding energy between faces includes that of their potentials, and spectra wouldn't show it as it stands. Members can differ in their site and coverage, and their own records have the known errors."], "members": [{"member": "HCl", "note": "2p3/2 of Cl, bonded to 3 Mo of the surface", "r²SCAN": 199.38, "RPBE": 199.41, "PBEsol": 199.45}, {"member": "Cl2", "note": "2p3/2 of Cl, bonded to 3 Mo of the surface", "r²SCAN": 199.43, "RPBE": 199.46, "PBEsol": 199.49}, {"member": "BCl3", "note": "2p3/2 of Cl, bonded to 3 Mo of the surface; its sort is unchecked against measurements", "r²SCAN": 199.36, "RPBE": 199.4, "PBEsol": 199.45}, {"member": "SOCl2", "note": "2p3/2 of Cl, bonded to 3 Mo of the surface", "r²SCAN": 199.34, "RPBE": 199.38, "PBEsol": 199.41}], "agreement": {"margin": 0.1, "all methods": {"on_each_member's_sign": {"agree": 4, "disagree": 0}, "on_each_pair's_order": {"agree": 0, "disagree": 0, "too_close_to_tell": 6}}, "RPBE against r²SCAN": {"on_each_member's_sign": {"agree": 4, "disagree": 0}, "on_each_pair's_order": {"agree": 0, "disagree": 0, "too_close_to_tell": 6}, "mean_difference": 0.035, "mean_absolute_difference_as_percent_of_the_mean_size": 0.0, "mean_absolute_difference_in_changes_between_members_as_percent_of_their_mean_size": null}, "PBEsol against r²SCAN": {"on_each_member's_sign": {"agree": 4, "disagree": 0}, "on_each_pair's_order": {"agree": 0, "disagree": 0, "too_close_to_tell": 6}, "mean_difference": 0.0725, "mean_absolute_difference_as_percent_of_the_mean_size": 0.0, "mean_absolute_difference_in_changes_between_members_as_percent_of_their_mean_size": null}}}, {"quantity": "shift of the named atom's line from the free molecule's, in eV", "methods_and_checks": ["Plane-wave PAW DFT in VASP 6.6.1, as the difference of total energies with and without a core hole, corrected on a surface for the hole's periodic images. Each functional takes the same structure, which r²SCAN+rVV10 in our DFT code relaxed, mostly from a learned potential's proposal. Each element's binding energies are tied to one measured line, so the functionals' agreement on their size shows little, and it's their changes between members that test them. The runs have a frozen core, and on our test molecules r²SCAN's 2p shifts of Al, Si, P and S were on average 6 to 7% larger than all-electron PySCF's, by up to 0.6 eV, and some metals' were off by as large a share or more. A small shift whose initial- and final-state parts nearly cancel can be off by a larger one. A member with unlike atoms of an element gives the sort that its note names. Unless the quantity names an element, that atom can be of another element from one member to the next, as the one that binds comes first. Outside metals each face has its own zero, its vacuum level, so a change of binding energy between faces includes that of their potentials, and spectra wouldn't show it as it stands. Members can differ in their site and coverage, and their own records have the known errors."], "members": [{"member": "HCl", "note": "2p3/2 of Cl, bonded to 3 Mo of the surface; counted from free HCl's Cl bonded to H", "r²SCAN": -3.38, "RPBE": -3.53, "PBEsol": -3.2}, {"member": "Cl2", "note": "2p3/2 of Cl, bonded to 3 Mo of the surface; counted from free Cl2's Cl bonded to Cl", "r²SCAN": -3.86, "RPBE": -3.93, "PBEsol": -3.67}, {"member": "BCl3", "note": "1s of B in BCl, bonded to Cl, and to 4 Mo of the surface; counted from free BCl3's B bonded to 3 Cl; its sort is unchecked against measurements", "r²SCAN": -6.96, "RPBE": -6.72, "PBEsol": -6.39}, {"member": "SOCl2", "note": "2p3/2 of Cl, bonded to 3 Mo of the surface; counted from free SOCl2's Cl bonded to S", "r²SCAN": -2.46, "RPBE": -2.5, "PBEsol": -2.27}], "agreement": {"margin": 0.1, "all methods": {"on_each_member's_sign": {"agree": 4, "disagree": 0}, "on_each_pair's_order": {"agree": 6, "disagree": 0}}, "RPBE against r²SCAN": {"on_each_member's_sign": {"agree": 4, "disagree": 0}, "on_each_pair's_order": {"agree": 6, "disagree": 0}, "mean_difference": -0.005, "mean_absolute_difference_as_percent_of_the_mean_size": 3.0, "mean_absolute_difference_in_changes_between_members_as_percent_of_their_mean_size": 8.6}, "PBEsol against r²SCAN": {"on_each_member's_sign": {"agree": 4, "disagree": 0}, "on_each_pair's_order": {"agree": 6, "disagree": 0}, "mean_difference": 0.282, "mean_absolute_difference_as_percent_of_the_mean_size": 6.8, "mean_absolute_difference_in_changes_between_members_as_percent_of_their_mean_size": 8.4}}}, {"quantity": "shift from the substrate's own line, of a surface atom that the species has changed, in eV", "methods_and_checks": ["Plane-wave PAW DFT in VASP 6.6.1, as the difference of total energies with and without a core hole, corrected on a surface for the hole's periodic images. Each functional takes the same structure, which r²SCAN+rVV10 in our DFT code relaxed, mostly from a learned potential's proposal. Each element's binding energies are tied to one measured line, so the functionals' agreement on their size shows little, and it's their changes between members that test them. The runs have a frozen core, and on our test molecules r²SCAN's 2p shifts of Al, Si, P and S were on average 6 to 7% larger than all-electron PySCF's, by up to 0.6 eV, and some metals' were off by as large a share or more. A small shift whose initial- and final-state parts nearly cancel can be off by a larger one. A member with unlike atoms of an element gives the sort that its note names. Unless the quantity names an element, that atom can be of another element from one member to the next, as the one that binds comes first. Outside metals each face has its own zero, its vacuum level, so a change of binding energy between faces includes that of their potentials, and spectra wouldn't show it as it stands. Members can differ in their site and coverage, and their own records have the known errors."], "members": [{"member": "HCl", "note": "3d5/2 of surface Mo bonded to 10 Mo, and to Cl of the species", "r²SCAN": -0.15, "RPBE": -0.17, "PBEsol": -0.16}, {"member": "Cl2", "note": "3d5/2 of surface Mo bonded to 10 Mo, and to Cl of the species", "r²SCAN": -0.15, "RPBE": -0.17, "PBEsol": -0.16}, {"member": "BCl3", "note": "3d5/2 of surface Mo bonded to 10 Mo, and to B and Cl of the species; its sort is unchecked against measurements", "r²SCAN": -0.16, "RPBE": -0.17, "PBEsol": -0.18}, {"member": "SOCl2", "note": "3d5/2 of surface Mo bonded to 10 Mo, and to O of the species", "r²SCAN": -0.03, "RPBE": -0.06, "PBEsol": -0.06}], "agreement": {"margin": 0.1, "all methods": {"on_each_member's_sign": {"agree": 3, "disagree": 0, "too_close_to_tell": 1}, "on_each_pair's_order": {"agree": 1, "disagree": 0, "too_close_to_tell": 5}}, "RPBE against r²SCAN": {"on_each_member's_sign": {"agree": 3, "disagree": 0, "too_close_to_tell": 1}, "on_each_pair's_order": {"agree": 3, "disagree": 0, "too_close_to_tell": 3}, "mean_difference": -0.02, "mean_absolute_difference_as_percent_of_the_mean_size": 16.3, "mean_absolute_difference_in_changes_between_members_as_percent_of_their_mean_size": null}, "PBEsol against r²SCAN": {"on_each_member's_sign": {"agree": 3, "disagree": 0, "too_close_to_tell": 1}, "on_each_pair's_order": {"agree": 1, "disagree": 0, "too_close_to_tell": 5}, "mean_difference": -0.0175, "mean_absolute_difference_as_percent_of_the_mean_size": 14.3, "mean_absolute_difference_in_changes_between_members_as_percent_of_their_mean_size": null}}}]}